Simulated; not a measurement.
{"formula": "Cs3Bi2Br9", "space_group": "P-3m1", "property": "an insulator's gap by GW with its levels iterated, and r²SCAN's screening held", "method": {"name": "evGW₀, starting from the crystal as relaxed in r²SCAN+rVV10", "program": "VASP 6.6.1; our DFT code", "as_run": ["evGW₀, by VASP on top of our DFT code's G₀W₀, on the structure that r²SCAN+rVV10 relaxed in our DFT code, without spin–orbit coupling or phonons. The levels in G are iterated, while the orbitals and the screening stay r²SCAN's."], "by_quantity": ["band gap, least direct gap: evGW₀"], "in_general": "The quasiparticle levels are put back into the Green's function until they reproduce themselves, while the orbitals and the screening stay r²SCAN's. That suits s and p semiconductors, and fails where r²SCAN's bands are poor. Spin–orbit coupling and phonons are left out. On nine simple solids it missed measured gaps, with phonons' effect removed, by 0.1 eV on average and 0.4 at worst. Our DFT code calculates the first step and VASP the further cycles. Our own scripts extrapolate the first step in plane waves and k-points, add the cycles' change, and interpolate onto denser bands."}, "notes": ["evGW₀, by VASP on top of our DFT code's G₀W₀, on the structure that r²SCAN+rVV10 relaxed in our DFT code, without spin–orbit coupling or phonons. The levels in G are iterated, while the orbitals and the screening stay r²SCAN's.", "Convergence: the first step is our DFT code's, extrapolated in its k-mesh and basis, with a remainder that is fitted to higher cutoffs in small cells. What the cycles add to it is VASP's, on 4 k-points with the screening cut off at 100 eV. The numerical error is about ±0.11 eV, its largest part from the cycles' k-mesh."], "structure": {"cell": {"a": 7.896, "c": 9.798}, "sites": [["Cs", "1a", 0, 0, 0], ["Cs", "2d", "1/3", "2/3", 0.336], ["Bi", "2d", "1/3", "2/3", 0.8068], ["Br", "3e", 0.5, 0, 0], ["Br", "6i", 0.1638, 0.8362, 0.6593]], "relaxed_in": "r²SCAN+rVV10", "starting_structure": "a measured one from the Crystallography Open Database"}, "values": {"band_gap_by_evGW₀_in_eV": 4.28, "least_direct_gap_by_evGW₀_in_eV": 4.31}, "notes_on_the_results": {"notes": ["Band gap by evGW₀: 4.28 eV, indirect, from a point near k = (0.15, 0.04, 0) to Γ. At their nearest, the two edges' k-points lie 0.16 Å⁻¹ apart. The least direct gap is 4.31 eV, at Γ. Here k is in the reciprocal axes of the conventional cell.", "Between the two edge states r²SCAN gives a gap of 2.78 eV, one step of GW from it gives 4.09 and evGW₀ gives 4.28.", "One step keeps only the share Z of the correction, 0.79 at the top and 0.81 at the bottom, and iterating the levels restores part of the rest.", "Spin–orbit coupling narrows r²SCAN's gap by 0.86 eV, which isn't included."], "on_the_method": {"caveats": ["The numerical error is about ±0.11 eV, its largest part from the cycles' k-mesh."], "uncertainty_of_the_calculation": {"band gap": "0.11 eV"}}}, "run_times": {"this_calculation": ["Our DFT code, G₀W₀@r²SCAN quasiparticle energies with their ground state, 3 runs (14 atoms): from 28 s (2×2×2 k-mesh, 1,261 bands, 100 eV screening cutoff) to 61 s (18 k-points, 1,261 bands, 100 eV screening cutoff) on 16 vCPUs (AMD EPYC), summing to 2.3 min.", "Our DFT code, G₀W₀@r²SCAN quasiparticle energies with their ground state, 2 runs (14 atoms, 1 k-point): 21 s (1,261 bands, 100 eV screening cutoff) and 61 s (1,406 bands, 105 eV screening cutoff) on 4 vCPUs (AMD EPYC).", "Our DFT code, G₀W₀@r²SCAN quasiparticle energies with their ground state (14 atoms, 1 k-point, 5,150 bands, 260 eV screening cutoff): 90 s on 60 vCPUs (Intel Xeon).", "Our DFT code, r²SCAN+rVV10 single point with band energies (14 atoms, 18 k-points, bands at 4 k-points): 6 s on 4 vCPUs (AMD EPYC).", "Our DFT code, r²SCAN single point, 2 runs (14 atoms): 8 s (18 k-points) and 23 s (100 k-points) on 4 vCPUs (AMD EPYC).", "Our DFT code, r²SCAN single point with band energies (14 atoms, 18 k-points, bands at 45 k-points): 11 s on 16 vCPUs (AMD EPYC).", "Our DFT code, r²SCAN single point with band energies, 2 runs (14 atoms, 18 k-points): 5 s (bands at 2 k-points) and 18 s (bands at 15 k-points) on 4 vCPUs (AMD EPYC).", "Our DFT code, r²SCAN+SOC single point with band energies (14 atoms, 18 k-points, with a search for the band edges over many further k-points): 15 s on 16 vCPUs (Intel Xeon)."]}}